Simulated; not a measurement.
{"formula": "Nb3PSe3", "space_group": "P6_3/m", "property": "relaxed structure and formation energy", "method": {"name": "r²SCAN", "program": "dft", "known_error": "On compounds other than oxides and halides in our tests, it missed measured formation enthalpies by 0.06 eV per atom and volumes by 1.6% on average. Its competing phases and elements may have used any of our builds. Put on one zero, their energies agreed within 0.13 meV per atom in nine of ten, but about one magnetic run in fifty ended in another state."}, "notes": ["A learned potential took the relaxation's first steps, and DFT finished it. No distortion of lower symmetry was looked for, except any that an order of spins or orbitals brings, so the crystal may be unstable against one.", "The hull is built from a list of measured and predicted phases of these elements, in the same method. Most of those were relaxed by a learned potential and then loosely by DFT, which in a few left the potential's cell as it was.", "In our tests the cohesive energies of 22 transition metals missed by 0.4 eV per atom on average, and a compound carries its elements' errors in proportion.", "The states at the Fermi level are averaged over about 0.1 eV.", "The formation energy is relative to bcc Nb, black P (measured enthalpies usually start from red P or else from white P, which lies higher) and trigonal Se.", "Our list of phases has no other structure of this formula, so none was compared."], "structure": {"cell": {"a": 9.963, "c": 3.441}, "sites": [["Nb", "6h", 0.4996, 0.1278, 0.25], ["P", "2c", "1/3", "2/3", 0.25], ["Se", "6h", 0.3391, 0.2878, 0.25]], "relaxed_in": "r²SCAN", "before_relaxation": {"source": "a guess, made by putting other elements into another crystal's structure, and relaxing or resizing it with learned potentials", "space_group": "P6_3/m", "cell": {"a": 9.879, "c": 3.496}, "sites": [["Nb", "6h", 0.4951, 0.123, 0.25], ["P", "2c", "1/3", "2/3", 0.25], ["Se", "6h", 0.339, 0.286, 0.25]]}}, "values": {"formation_energy_eV_per_atom": -1.053, "energy_above_hull_meV_per_atom": 4, "cohesive_energy_eV_per_atom": 5.38, "band_gap_eV": 0.0, "states_at_fermi_level_per_eV_per_atom": 0.43, "unenhanced_sommerfeld_coefficient_mJ_per_K2_per_mol_of_atoms": 1.0, "density_g_per_cm3": 6.14, "volume_Å3_per_atom": 21.13, "magnetic_order": "none", "dimensions_of_bonding": 3, "is_polar": false, "nearest_neighbours_Å": {"Nb–P": 2.55, "Nb–Se": 2.58}, "neighbours": {"Nb": "2 P at 2.55 Å, 4 Se (1 at 2.58, 2 at 2.61 and 1 at 2.77 Å) and 6 Nb (2 at 3.08, 2 at 3.27 and 2 at 3.44 Å) [NbP₂Se₄ octahedron, angles 82 to 107°]", "P": "6 Nb at 2.55 Å", "Se": "4 Nb (1 at 2.58, 2 at 2.61 and 1 at 2.77 Å)"}, "lowest_mixture_of_other_formulas": [{"formula": "Nb5Se8", "space_group": "P6_3/mmc", "share_of_atoms": 0.464, "formation_energy_eV_per_atom": -1.043, "structure_is_by_analogy": true}, {"formula": "NbP", "space_group": "I4_1md", "share_of_atoms": 0.286, "formation_energy_eV_per_atom": -1.107, "structure_is_from": "the Materials Project"}, {"formula": "Nb3Se4", "space_group": "P6_3/m", "share_of_atoms": 0.25, "formation_energy_eV_per_atom": -1.028, "structure_is_from": "the Materials Project"}], "energy_above_that_mixture_meV_per_atom": 4}, "notes_on_the_results": {"notes": ["Through its 2 P and 4 Se, Nb shares faces with 2 Nb, edges with 4 Nb, and corners with 8 Nb (Nb–P/Se–Nb 126 to 137°).", "The relaxed crystal is itself among the listed phases, one built by analogy with a form of Nb₃AsTe₃.", "No lower state came from starting with parallel or opposed spins. The first, coarse run had moments, which died in the relaxation."]}, "run_times": {"relaxation_and_ground_state": ["The learned potential PET-MAD, first guess at the structure, which DFT may not use (14 atoms): 13 s on 4 vCPUs (AMD EPYC).", "r²SCAN single point, 2 runs (14 atoms): 15 s (63 k-points, spin-polarised) and 15 s (160 k-points, light settings) on 4 vCPUs (AMD EPYC).", "r²SCAN single point, 9 runs: from 8 s to 39 s (both of those: 14 atoms, 160 k-points, spin-polarised, light settings) on 16 vCPUs (AMD EPYC), summing to 2.7 min.", "r²SCAN relaxation, 2 runs (14 atoms, 176 k-points, spin-polarised, 6 steps): 16 to 22 s each on 16 vCPUs (AMD EPYC).", "r²SCAN single point with band energies (14 atoms, 192 k-points, bands at 122 k-points): 18 s on 16 vCPUs (AMD EPYC).", "Together these used 61 vCPU-minutes."]}}